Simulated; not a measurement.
{"formula": "Ba2SrTeO6", "space_group": "Fm-3m", "property": "band gap", "method": {"name": "HSE06, without phonons or spin–orbit coupling, but for the values that name the coupling", "program": "dft", "known_error": "In our tests on crystals other than halides to which it gave 4 to 6 eV, HSE06 missed 14 measured band gaps by 0.4 eV on average, nearly always too narrow, and 28 edges of absorption by as much, either way."}, "notes": ["The change that spin–orbit coupling makes to the gap is from HSE06 made self-consistent with it."], "caution": "The crystal's structure or ground state is in some doubt; see the notes after the results.", "structure": {"cell": {"a": 8.605}, "sites": [["Ba", "8c", 0.25, 0.25, 0.25], ["Sr", "4a", 0, 0, 0], ["Te", "4b", 0.5, 0.5, 0.5], ["O", "24e", 0.2761, 0, 0]], "relaxed_in": "r²SCAN", "starting_structure": "a calculated one from the Open Quantum Materials Database"}, "values": {"band_gap_eV": 5.31, "gap_type": "direct", "valence_top_at": "Γ", "conduction_bottom_at": "Γ", "least_direct_gap_eV": 5.31, "band_gap_with_spin_orbit_eV": 5.31, "least_direct_gap_with_spin_orbit_eV": 5.31}, "ground_state": {"method": "r²SCAN", "program": "dft", "energy_above_hull_meV_per_atom": 8, "band_gap_eV": 4.3, "band_gap_with_spin_orbit_eV": 4.3, "magnetic_order": "none"}, "notes_on_the_results": {"notes": ["The remaining notes are on the crystal's structure and ground state.", "The crystal lies 8 meV per atom above another structure of this formula, one from the Materials Project in space group R-3."]}, "run_times": {"this_property": ["HSE06 single point with band energies (10 atoms, 3×3×3 k-mesh, bands at 4 k-points): 9 s on 16 vCPUs (AMD EPYC).", "HSE06 single point (10 atoms, 3×3×3 k-mesh): 7 s on 16 vCPUs (AMD EPYC).", "HSE06+SOC single point (10 atoms, 3×3×3 k-mesh): 22 s on 16 vCPUs (AMD EPYC).", "Together these used 10 vCPU-minutes."]}}